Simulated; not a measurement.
{"formula": "AgGaS2", "space_group": "I-42d", "property": "an insulator's onset of absorption, refractive index and limiting solar efficiency", "method": {"name": "an absorption spectrum, starting from the crystal as relaxed in r²SCAN", "program": "dft", "settings": {"gap": "G0W0", "wavelength": 589, "thickness": 500}, "run_in": "r²SCAN", "by_quantity": ["optical gap: r²SCAN with independent particles and G₀W₀'s gap, where absorption reaches 1 per μm", "band gap: G₀W₀ from r²SCAN", "birefringence: r²SCAN with independent particles and G₀W₀'s gap, at 589 nm; in size", "birefringence: r²SCAN with independent particles and G₀W₀'s gap, at long wavelengths; in size", "electronic permittivity: r²SCAN with independent particles and G₀W₀'s gap; a mean over directions", "refractive index: r²SCAN with independent particles and G₀W₀'s gap, at 589 nm; a mean over directions", "refractive index: r²SCAN with independent particles and G₀W₀'s gap, at long wavelengths; a mean over directions"], "in_general": "Direct transitions are summed as independent particles, usually on r²SCAN's bands, and all are moved by one shift, to the chosen method's least direct gap. Excitons, local fields, phonons and spin–orbit coupling are left out. G₀W₀'s gap includes the DFT code's correction for its incomplete basis. Abbe numbers are typically a quarter too high, and absorption near the edge is often only half the measured. The DFT code gives the shifted dielectric function and the gap's transitions, from few k-points, since it interpolates by k·p theory. Our own scripts work out the absorption, indices, Kane energy and a film's limiting efficiency under NREL's ASTM G173 spectrum.", "caveats": ["A shift to G₀W₀'s gap, with no excitons to draw the absorption back down, tends to make the index and its dispersion too low, most where the gap is wide."]}, "notes": ["A shift to G₀W₀'s gap, with no excitons to draw the absorption back down, tends to make the index and its dispersion too low, most where the gap is wide. Our tests of the index and the Abbe number were with HSE06's gap."], "caution": "Some of these results are doubtful; see the notes after them.", "structure": {"cell": {"a": 5.758, "c": 10.384}, "sites": [["Ag", "4a", 0, 0, 0], ["Ga", "4b", 0, 0, 0.5], ["S", "8d", 0.2894, 0.25, 0.125]], "relaxed_in": "r²SCAN", "starting_structure": "a measured one from the Crystallography Open Database"}, "values": {"photon_energy_at_which_absorption_reaches_1_per_μm_in_eV": 2.69, "height_of_the_onset_of_absorption_above_the_band_gap_in_eV": 0.11, "Kane_energy_of_the_transition_across_the_least_direct_gap_in_eV": 2.11, "spread_of_the_onset_of_absorption_between_polarisations_in_eV": 0.27, "absorption_coefficient_at_589_nm_in_per_μm": 0, "limiting_solar_efficiency_of_a_film_500_nm_thick_in_%": 8.7, "refractive_index_at_589_nm": 2.51, "refractive_index_at_589_nm_if_that_lies_below_the_direct_gap": 2.51, "long-wave_refractive_index_by_independent_particles": 2.38, "electronic_permittivity_by_independent_particles": 5.65, "birefringence_at_589_nm": 0.049, "birefringence_at_589_nm_if_that_lies_below_the_direct_gap": 0.049, "long-wave_birefringence_by_independent_particles": 0.053, "Abbe_number": null, "band_gap_by_G₀W₀_to_which_the_spectrum_is_moved_in_eV": 2.59}, "notes_on_the_results": {"notes": ["Optical spectrum by independent particles, in the DFT code with r²SCAN, without excitons, local fields, phonons or spin–orbit coupling. Every transition is moved up by 1.02 eV, which makes the least direct gap the same as in G₀W₀ from r²SCAN, 2.59 eV. That is also its band gap.", "The transition across r²SCAN's least direct gap, at Γ, is allowed: its Kane energy 2|p|²/m is 2.11 eV, as a mean over polarisations (0.00 across c and 6.3 along c).", "Averaged over polarisations, absorption reaches 1 per μm (10⁴ cm⁻¹) at 2.69 eV, which is 0.11 eV above the band gap of 2.59 eV, and 10 per μm at 3.80 eV. At 589 nm (2.10 eV) there is none.", "Some polarisation reaches 1 per μm at 2.60 eV, and at 2.88 eV all of them do, a spread of 0.27 eV. By axis, it is first reached at 2.88 eV across c and 2.60 eV along c.", "Up to 10 eV, the mean ε₂ has peaks of 4.5 at 4.4 eV, 5.5 at 5.0 eV, 7.8 at 6.5 eV and 8.6 at 8.0 eV.", "With the ions held, the mean permittivity is 5.65 in the static limit, for a long-wave index of 2.38 and a birefringence of 0.053. At 589 nm the mean refractive index is 2.51 (2.52 across c and 2.48 along c), with a birefringence of 0.049. The mean index rises by 0.1363 from 656 to 486 nm, for an Abbe number of 11.1, which doesn't count, since the crystal absorbs at or near those wavelengths.", "Sunlight (AM1.5G) offers 5.2 mA/cm² above the band gap of 2.59 eV, of which a film 500 nm thick on a mirror, with no reflection at its front, absorbs 4.1. With only the radiative loss of a perfect absorber with that gap, the film's efficiency would be 8.7%.", "The compact d levels of Ag converge very slowly with the basis in GW, so where they form a band edge, the gap rests on the DFT code's correction for that basis, and may be off by a few tenths of an eV."], "on_the_method": {"caveats": ["The compact d levels of Ag converge very slowly with the basis in GW, so where they form a band edge, the gap rests on the DFT code's correction for that basis, and may be off by a few tenths of an eV."]}}, "run_times": {"this_calculation": ["G₀W₀@r²SCAN quasiparticle energies with their ground state, 2 runs (8 atoms, 435 bands, 100 eV screening cutoff): 2.2 min (16 k-points) and 13 min (32 k-points) on 4 vCPUs (Intel Xeon).", "G₀W₀@r²SCAN quasiparticle energies without the basis correction, with their ground state (8 atoms, 32 k-points, 435 bands, 100 eV screening cutoff): 31 s on 4 vCPUs (Intel Xeon).", "G₀W₀@r²SCAN quasiparticle energies with the basis correction, with their ground state (8 atoms, 32 k-points, 270 bands, 101 eV screening cutoff): 29 s on 4 vCPUs (Intel Xeon).", "r²SCAN single point with band energies (8 atoms, 75 k-points, bands at 5 k-points): 11 s on 4 vCPUs (Intel Xeon).", "r²SCAN single point with independent-particle optics (8 atoms, 5×5×5 k-mesh, 34 empty bands, k·p interpolation between the k-points): 3.4 min on 4 vCPUs (Intel Xeon).", "r²SCAN single point with independent-particle optics (8 atoms, 5×5×5 k-mesh, 1 k-point for the optics, 14 empty bands): 23 s on 4 vCPUs (Intel Xeon).", "Together these used 80 vCPU-minutes."]}}